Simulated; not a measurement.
{"formula": "La3Cu9Ga2", "space_group": "Immm", "property": "optical response and colour of a metal", "method": {"name": "r²SCAN", "program": "dft", "known_error": "In our tests on 21 metals, its reflectance near 633 nm missed the measured one by 4 percentage points in the median, but by 19 to 28 in copper, TiN and AuAl₂, and in an earlier test by 38 in VN."}, "notes": ["The spectrum is that of independent particles, without local fields or spin–orbit coupling. The free electrons' damping isn't calculated, but taken as 0.1 eV. The transitions between bands are smeared by 0.1 eV, and their lifetimes, which would smooth peaks and dips, are left out.", "A reflectance is a flat surface's at normal incidence, and the colour is that of its mirror reflection in daylight. They and ε are means over polarisations. The film is free-standing and has that mean ε, and the sunlight is AM1.5G. The sphere is far smaller than the wavelength, and a value for a range is a mean over photon energy.", "r²SCAN puts the filled d bands of Cu too high, so any transitions from them begin too low, in a true metal by some tenths of an eV. r²SCAN misplaces the f levels of La, so the transitions from or to them are unreliable.", "The lowest plasmon is taken as the first energy at which ε₁ rises through zero with an ε₂ under 2, or under 5 if that zero is sharp. The strongest peak of energy loss can lie far higher. Over 8 eV ε₁ often grazes zero, so the plasmon can be many eV wide, and another zero could have counted. Its energy hasn't been tested against measurement."], "structure": {"cell": {"a": 4.246, "b": 8.749, "c": 13.074}, "sites": [["La", "2a", 0, 0, 0], ["La", "4i", 0, 0, 0.2915], ["Cu", "2d", 0.5, 0, 0.5], ["Cu", "8l", 0, 0.2874, 0.1258], ["Cu", "8l", 0, 0.3515, 0.3385], ["Ga", "4h", 0, 0.1886, 0.5]], "relaxed_in": "r²SCAN", "starting_structure": "a calculated one from the Alexandria database"}, "values": {"unscreened_plasma_energy_of_free_electrons_eV": 3.47, "least_unscreened_plasma_energy_over_polarisations_eV": 3.08, "polarisation_of_plasmon_and_onset": "along a", "lowest_plasmon_eV": 12.9, "interband_onset_eV": null, "reflectance_percent": {"450 nm": 54, "550 nm": 59, "633 nm": 63, "650 nm": 64}, "permittivity_at_633_nm": {"ε1": -8.9, "ε2": 17}, "interband_ε2": {"0.5 eV": 104, "0.75 eV": 65, "1 eV": 45, "1.25 eV": 36, "1.5 eV": 28, "2 eV": 17, "3 eV": 9.9, "5 eV": 6.3}, "plasmonic_quality_−ε1/ε2_at_633_nm": 0.51, "colour_CIELAB": {"L*": 82, "a*": 1, "b*": 6, "C*": 6}, "sunlight_absorbed_by_an_opaque_piece_percent": 35, "daylight_through_a_10_nm_film_percent": 27, "width_of_hyperbolic_range_eV": 0.0, "absorption_of_a_small_sphere_in_water_um2_per_um3": {"400 to 700 nm": 20, "700 to 1350 nm": 4.3}, "mean_interband_ε2_from_800_to_2500_nm": 51}, "ground_state": {"method": "r²SCAN", "program": "dft", "energy_above_hull_meV_per_atom": 70, "magnetic_order": "none"}, "notes_on_the_results": {"notes": ["The free electrons' plasma energy is 3.47 eV (4.0 along a, 3.1 along b and 3.3 along c). The plasmon is given for light polarised along a, where the crystal conducts best. With the transitions between bands, the lowest plasmon lies at 12.90 eV, where that polarisation's ε₁ rises through zero and ε₂, with the free electrons' part, is 0.70.", "For light polarised along a, the ε₂ of the transitions between bands is already over 1 at 0.3 eV, the lowest energy that is looked at, so no onset is given. A clear window, in which it stays under 1 just above the plasmon, is looked for only where the plasmon lies under 5 eV.", "At 633 nm, depending on the polarisation, it reflects 67% along a, 63% along b and 60% along c, a contrast of 7 points.", "The absorption of a small sphere of it in water has no strong, clear peak between 0.5 and 5 eV, but rises to 83 μm² per μm³ by 5 eV. The sphere's plasmon needs ε₁ near −3.5 and a small ε₂."]}, "run_times": {"this_property": ["r²SCAN single point with independent-particle optics (14 atoms, 288 k-points, 144-point k-mesh for the optics, 225 bands, k·p interpolation between the k-points): 4.6 min on 4 vCPUs (Intel Xeon)."]}}